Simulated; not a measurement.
{"formula": "CaPdSi2", "space_group": "Immm", "property": "electric field gradients and quadrupole couplings", "method": {"name": "r²SCAN", "program": "our DFT code", "known_error": "In our tests on 74 crystals, 83 quadrupole couplings of various elements lay typically 10% from the measured ones, and within 25% four times in five, though small ones can be far off."}, "notes": ["The gradients are for atoms at rest. Vzz is the tensor's principal value of largest size. A coupling is the size of eQVzz/h, for the isotope's tabulated quadrupole moment Q (Stone, IAEA, INDC(NDS)-0833, 2021). A site's number counts its element's sites in the structure's order.", "The gradient at Pd is what is left of large parts that cancel. In our repeats of gradients over 0.3 × 10²¹ V/m² that passed our other checks, our DFT code's and VASP's sizes differed by over a quarter at 3 of 36 sites of Pd and 12 of 55 of Pt."], "caution": "Some of these results are doubtful; see the notes after them.", "values": {"sites": {"Ca1": {"Vzz_1e21_V_per_m2": 1.75, "asymmetry": 0.86, "Vzz_axis": "along b", "isotope": "43Ca", "quadrupole_coupling_size_MHz": 1.72, "highest_NQR_line_MHz": 0.339}, "Ca2": {"Vzz_1e21_V_per_m2": 1.04, "asymmetry": 0.59, "Vzz_axis": "along c", "isotope": "43Ca", "quadrupole_coupling_size_MHz": 1.03, "highest_NQR_line_MHz": 0.212}, "Pd": {"Vzz_1e21_V_per_m2": -7.49, "asymmetry": 0.66, "isotope": "105Pd", "quadrupole_coupling_size_MHz": 119, "highest_NQR_line_MHz": 33.4}, "Si1": {"Vzz_1e21_V_per_m2": -3.91, "asymmetry": 0.42}, "Si2": {"Vzz_1e21_V_per_m2": 3.01, "asymmetry": 0.07}, "Si3": {"Vzz_1e21_V_per_m2": 3.53, "asymmetry": 0.39}}}, "structure": {"cell": {"a": 4.334, "b": 8.677, "c": 15.575}, "sites": [["Ca", "4g", 0, 0.244, 0], ["Ca", "4i", 0, 0, 0.2025], ["Pd", "8l", 0, 0.2494, 0.3496], ["Si", "4i", 0, 0, 0.4209], ["Si", "4j", 0.5, 0, 0.0733], ["Si", "8l", 0, 0.3574, 0.1916]], "relaxed_in": "r²SCAN", "starting_structure": "a guess, made by putting other elements into a known structure and scaling its cell"}, "ground_state": {"method": "r²SCAN", "program": "our DFT code", "energy_above_hull_meV_per_atom": 84, "magnetic_order": "none"}, "notes_on_the_results": {"notes": ["At Pd, Si1, Si2 and Si3, a coarser mesh of k-points may change the gradient by up to a quarter, or by 0.04 × 10²¹ V/m² where it is small.", "Where the asymmetry is near 1, Vzz's sign and axis say little.", "The remaining notes are on the crystal's structure and ground state.", "Another structure of this formula, one from OQMD in space group Cmcm, lies 41 meV per atom below the crystal."]}, "run_times": {"this_property": ["Our DFT code, r²SCAN single point with electric field gradients, 2 runs (16 atoms): 8 s (288 k-points) and 15 s (640 k-points) on 16 vCPUs (AMD EPYC)."]}}